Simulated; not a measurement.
{"formula": "NbSe2IBr", "space_group": "P-1", "property": "electric field gradients and quadrupole couplings", "method": {"name": "r²SCAN+rVV10", "program": "dft", "known_error": "In our tests on 74 crystals, 83 quadrupole couplings of various elements lay typically 10% from the measured ones, and within 25% four times in five, though small ones can be far off."}, "notes": ["The gradients are for atoms at rest. Vzz is the tensor's principal value of largest size. A coupling is the size of eQVzz/h, for the isotope's tabulated quadrupole moment Q (Stone, IAEA, INDC(NDS)-0833, 2021). A site's number counts its element's sites in the structure's order.", "Spin–orbit coupling is left out, which can move the gradients at and beside I. In our tests it moved some heavy elements' by next to nothing, and Bi's in Bi₂Se₃ by over half.", "The remaining notes are on the crystal's structure and ground state.", "The gap in r²SCAN+rVV10 is typically 20 to 30% too narrow, by our tests."], "caution": "Some of these results are doubtful; see the notes after them.", "structure": {"cell": {"a": 6.782, "b": 6.975, "c": 7.712, "alpha": 112.53, "beta": 92.79, "gamma": 119.45}, "sites": [["Nb", "2i", 0.1291, 0.3825, -0.0009], ["Se", "2i", 0.0989, 0.6751, 0.3221], ["Se", "2i", 0.2388, 0.7099, 0.8715], ["I", "2i", 0.201, 0.1683, 0.247], ["Br", "2i", 0.4023, 0.2623, 0.7789]], "relaxed_in": "r²SCAN+rVV10", "starting_structure": "a calculated one, made by putting other elements into a structure from the Materials Project or the Crystallography Open Database and relaxing it with the learned potential PET-OMat"}, "values": {"sites": {"Nb": {"Vzz_1e21_V_per_m2": 7.39, "asymmetry": 0.35, "isotope": "93Nb", "quadrupole_coupling_size_MHz": 57.2, "highest_NQR_line_MHz": 9.44}, "Se1": {"Vzz_1e21_V_per_m2": 39.7, "asymmetry": 0.22}, "Se2": {"Vzz_1e21_V_per_m2": 42.1, "asymmetry": 0.2}, "I": {"Vzz_1e21_V_per_m2": -39.5, "asymmetry": 0.78, "isotope": "127I", "quadrupole_coupling_size_MHz": 657, "highest_NQR_line_MHz": 180}, "Br": {"Vzz_1e21_V_per_m2": -25.3, "asymmetry": 0.9, "Vzz_axis": "at 89° to its shortest bond (to Nb)", "isotope": "79Br", "quadrupole_coupling_size_MHz": 189, "highest_NQR_line_MHz": 106}}}, "ground_state": {"method": "r²SCAN+rVV10", "program": "dft", "energy_above_hull_meV_per_atom": 1, "magnetic_order": "none"}, "notes_on_the_results": {"notes": ["By Löwdin's projections, Br's p orbital along the axis of Vzz holds 1.93 electrons, and the two across it 1.71 each on average. These counts move charge from anions to cations, so they compare only between sites with like neighbours, and to about 0.03 electron. In our tests such counts followed large changes of a gradient, but not always those of about 10%.", "Where the asymmetry is near 1, Vzz's sign and axis say little."]}, "run_times": {"this_property": ["r²SCAN+rVV10 single point with electric field gradients (10 atoms, 168 k-points): 15 s on 16 vCPUs (Intel Xeon).", "r²SCAN+rVV10 single point (10 atoms, 168 k-points): 30 s on 16 vCPUs (Intel Xeon).", "Together these used 12 vCPU-minutes."]}}